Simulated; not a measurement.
{"formula": "YZrCo2Al", "space_group": "Imm2", "property": "magnetic moments under pressure", "method": {"name": "r²SCAN, from cells of slightly less and more volume with the shape and atoms relaxed, at 0 K", "program": "dft", "known_error": "In our tests of r²SCAN on three strongly magnetic metals, the net moment's fall with pressure was within 12% of the measured one in two of them, but three times too small in YFe₂, and in 29 crystals whose d ln m/d ln V was 1 or more, another meta-GGA found no magnetic order in half, and typically differed by a factor of two in the rest."}, "notes": ["The remaining notes are on the crystal's structure and ground state.", "r²SCAN puts the magnetic metals Cr, Fe and Co too low in energy beside many of their compounds, so one that has been made can seem unstable, most of all where that element is among its competing phases.", "r²SCAN can give a metal moments that are too large, or that the real one lacks, and can choose the wrong order."], "structure": {"cell": {"a": 4.134, "b": 5.269, "c": 7.976}, "sites": [["Y", "2a", 0, 0, 0], ["Zr", "2a", 0, 0, 0.4162], ["Co", "4d", 0, 0.2859, 0.71], ["Al", "2b", 0, 0.5, 0.2048]], "relaxed_in": "r²SCAN", "starting_structure": "a calculated one from the Open Quantum Materials Database"}, "values": {"log_moment_slope_with_log_volume": 3.7, "hydrostatic_bulk_modulus_GPa": 106}, "ground_state": {"method": "r²SCAN", "program": "dft", "energy_above_hull_meV_per_atom": 121, "magnetic_order": "ferromagnetic"}, "notes_on_the_results": {"notes": ["With 2% less and more volume (steps of 0.02 in ln V), and the shape and atoms relaxed, in the same magnetic order, the pressure changes by +2.21 and −2.03 GPa, which is a bulk modulus of 106 GPa. Each 1% of volume changes a by 0.24%, b by 0.30% and c by 0.45%.", "The integral of the spin density's size, which is 0.68 μB per atom, changes by −7.38% when squeezed and by +7.40% when stretched, so d ln m/d ln V is 3.70. The net moment changes by −0.017 and +0.020 μB per formula unit."]}, "run_times": {"this_property": ["r²SCAN relaxation in a fixed cell, 6 runs (5 atoms, 1,152 k-points, spin-polarised): from 14 s (1 step) to 37 s (4 steps) on 16 vCPUs, summing to 2.7 min."]}}